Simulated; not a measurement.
{"formula": "NbIrP", "space_group": "Pnma", "property": "magnetic ground state among collinear orders", "method": {"name": "r²SCAN", "program": "dft", "known_error": "On metals with no moment on V to Ni or in an f shell in our tests, it told rightly whether a magnet has a net moment or is an antiferromagnet in 4 of 7, gave moments to 7 of 18 that have no magnetic order, and made weak magnets' moments several times too large. Its competing phases and elements may have used any of our builds. Put on one zero, their energies agreed within 0.13 meV per atom in nine of ten, but about one magnetic run in fifty ended in another state."}, "notes": ["The moments are spins alone, and a site's is that within a sphere whose radius is about 0.4 of its atom's shortest bond.", "The values with spin–orbit coupling rest on a further run, with no atom moved and the spins started along c. All the others leave it out."], "caution": "Some of these results are doubtful; see the notes after them.", "values": {"magnetic_order": "antiferromagnetic", "kind_of_order_is_decided_in_this_method": true, "net_moment_μB_per_formula_unit": 0.0, "site_moments_μB": {"Nb": [0.34, -0.34], "Ir": [0.04, -0.04, 0.0]}, "with_spin_orbit": {"sizes_of_spin_moments_μB": {"Nb": 0.32}}, "without_it_on_the_same_k_points": {"sizes_of_spin_moments_μB": {"Nb": 0.33}}, "list_of_orders": [{"order": "the ground state's order (spins opposed in none of the Nb–Nb pairs at 3.12 Å and half at 3.32 Å)", "energy_meV_per_magnetic_atom": -7.5}, {"order": "spins opposed in none of the Nb–Nb pairs at 3.12 Å and all at 3.32 Å", "energy_meV_per_magnetic_atom": -5.8}, {"order": "parallel spins", "energy_meV_per_magnetic_atom": 0}, {"order": "spins opposed in half of the Nb–Nb pairs at 3.12 Å and half at 3.32 Å", "energy_meV_per_magnetic_atom": 2.5}, {"order": "spins opposed in all of the Nb–Nb pairs at 3.12 Å and all at 3.32 Å (0.2 μB on Nb)", "energy_meV_per_magnetic_atom": 4.3}]}, "structure": {"cell": {"a": 6.208, "b": 3.901, "c": 7.146}, "sites": [["Nb", "4c", 0.0309, 0.25, 0.1685], ["Ir", "4c", 0.1388, 0.25, 0.5709], ["P", "4c", 0.2568, 0.25, 0.8805]], "relaxed_in": "r²SCAN", "starting_structure": "a calculated one from the Alexandria database"}, "ground_state": {"method": "r²SCAN", "program": "dft", "energy_above_hull_meV_per_atom": 71}, "notes_on_the_results": {"notes": ["By their coarse meshes of k-points, the list's energies can be several meV off.", "Spins are parallel out to 3.12 Å, and opposed in half of the Nb–Nb pairs at 3.32 Å and in none at 3.90 Å. The spins form (101) layers 1.6 to 3.1 Å apart, two up and two down. DFT often gives a metal weak moments that the real one lacks, so this one's may not be real.", "This is the lowest state found from 14 collinear starts. The list's distances and energies, per Nb, are from rougher runs with fewer k-points, on the structure relaxed from parallel spins. With the two compared states relaxed and with the full k-points, this state lies 9.0 meV per Nb below parallel spins. The list leaves out further states, from +5.9 up.", "In its magnetic order, a distortion shifts atoms by up to 0.01 Å, which is averaged out in the structure that is given."]}}